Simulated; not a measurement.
{"material": "amorphous B₃₀Si₂₆Mg₂₄P₂₀ oxide", "family": "silicate glasses and oxynitrides", "design": {"base": "Si", "second": "B", "second_percent": 30, "third": "P", "third_percent": 20, "fourth": "Mg", "fourth_percent": 24, "nitrogen": 0}, "nominal_atomic_percent": {"B": 11.07, "Mg": 8.86, "O": 63.1, "P": 7.38, "Si": 9.59}, "method": "One cell of this glass, which learned potentials quenched from the melt and DFT then relaxed. One cell's values scatter about the glass's. Springs kept the hot anions from pairing. So fast a quench leaves more disorder than a real glass has, and the composition may really crystallise or unmix. VASP then calculated the cells in r²SCAN+rVV10 at one k-point, without spin. A cell counts as relaxed if no force is over 0.15 eV/Å. A learned potential proposes how the ions follow a strain or a field, and directions in which it slides are pinned. That can leave one cell's modulus a fifth too high. The moduli are Voigt's averages, an upper bound. Neighbours are counted within 1.32 times the cation's usual distance to its three nearest anions, and their means are over the cations. The mean bond length averages each kind of bond's median. The formation energy is from the elements' crystals and molecules, whose runs had their own cutoff and k-meshes, with no correction. The electrons' responses are plain r²SCAN's. The spectrum is of independent electrons on a finer mesh, with the empty bands raised by HSE06's shift. Tauc's line is fitted where α is 30,000 to 200,000 per cm, and no gap is given where it ends well below the cells' lowest transitions. The index is at 633 nm, from ε∞ in a finite field, with that spectrum's dispersion.", "check_against_measurements": {"summary": "Against measurements on dense films and bulk glasses of oxides and oxynitrides, this method's mean error, and its root-mean-square error in a change, were: density 1% low and 5% (45 cases); Young's modulus 18% low and 21% (29 cases); index 1% high and 3% (34 cases); dielectric constant κ 3% low and 37% (76 cases); Tauc gap 13% low and 23% (31 cases, and 1 with no value). Over amorphous materials of all sorts, they were 1% high and 2% for 50 bond lengths, and 1% high and 13% for 53 coordination numbers. No formation energy or thermal conductivity was compared.", "properties": {"density": {"bar": "met", "least_change_taken_as_resolved": "12%"}, "Young's modulus": {"bar": "missed, with an error in a change of 21% (23% among films), against a bar of 11% and 64% for predicting no change", "least_change_taken_as_resolved": "26%"}, "refractive index": {"bar": "missed, with an error in a change of 4.1% among films, against a bar of 3.5% and 19% for predicting no change", "least_change_taken_as_resolved": "7%"}, "dielectric constant κ": {"bar": "missed, with an error in a change of 37% (45% among films), against a bar of 15% and 90% for predicting no change", "least_change_taken_as_resolved": "57%"}, "Tauc gap": {"bar": "missed, with an error in a change of 23%, against a bar of 9% and 39% for predicting no change", "least_change_taken_as_resolved": "26%"}, "mean bond length": {"bar": "missed, with an error in a change of 2.7% among films, against a bar of 2% and 22% for predicting no change", "least_change_taken_as_resolved": "4%"}, "mean coordination number": {"bar": "missed, with an error in a change of 13% (15% among films), against a bar of 10% and 69% for predicting no change", "least_change_taken_as_resolved": "17%"}}}, "atoms_in_the_cell": {"B": 11, "Mg": 9, "O": 61, "P": 7, "Si": 9}, "density_g_per_cm3": 2.255, "youngs_modulus_gpa": 53.348, "mean_coordination": 4.0, "mean_bond_length_angstrom": 1.676, "formation_energy_ev_per_atom": -2.725, "bulk_modulus_gpa": 33.917, "shear_modulus_gpa": 21.549, "failures": [], "structure_from_the_learned_potential": {"cubic_cell_side_angstrom": 10.947, "positions_angstrom": {"B": [[8.219, 0.682, 10.109], [7.581, 5.829, 8.453], [1.925, 9.21, 10.215], [5.112, 6.452, 8.212], [9.336, 7.574, 8.779], [3.359, 5.001, 7.301], [4.241, 9.065, 0.524], [9.738, 4.399, 8.302], [9.039, 0.662, 1.475], [2.865, 10.209, 6.111], [10.244, 2.385, 5.255]], "Mg": [[1.407, 8.435, 4.252], [2.486, 7.695, 2.024], [1.426, 3.581, 9.331], [0.249, 10.59, 5.741], [4.322, 2.664, 0.756], [8.212, 6.621, 3.622], [2.018, 2.321, 6.674], [9.555, 3.773, 0.275], [8.446, 6.992, 0.122]], "O": [[0.024, 8.528, 5.549], [10.721, 2.381, 1.01], [5.767, 6.076, 1.375], [8.402, 1.241, 0.412], [9.306, 0.587, 9.278], [9.657, 6.136, 5.164], [1.449, 2.835, 2.811], [0.636, 6.68, 3.1], [2.959, 8.72, 0.256], [9.338, 8.939, 9.168], [1.435, 5.481, 9.817], [8.023, 6.992, 9.081], [10.382, 3.663, 4.788], [10.588, 4.962, 1.449], [0.202, 1.683, 5.917], [7.023, 0.247, 9.713], [7.587, 10.723, 4.687], [3.906, 2.423, 2.634], [4.729, 1.546, 10.26], [10.047, 10.683, 4.151], [10.207, 6.817, 9.856], [0.852, 7.032, 0.751], [3.019, 4.609, 3.541], [9.782, 7.283, 7.491], [2.191, 2.926, 0.375], [0.291, 10.442, 7.857], [2.601, 0.34, 6.993], [8.956, 1.848, 4.938], [9.425, 7.123, 1.912], [2.93, 7.159, 3.981], [1.254, 5.544, 5.387], [7.902, 5.038, 0.417], [8.414, 4.799, 8.164], [6.588, 7.657, 3.192], [4.995, 10.516, 8.421], [8.358, 8.212, 5.329], [5.051, 9.976, 0.037], [6.274, 5.72, 8.123], [3.965, 5.735, 8.307], [3.819, 9.287, 6.431], [1.453, 1.753, 8.675], [7.456, 4.953, 2.877], [10.228, 3.81, 9.395], [3.69, 5.439, 6.005], [6.387, 9.341, 6.581], [1.547, 0.734, 1.503], [1.518, 7.956, 9.459], [5.099, 7.826, 8.271], [4.657, 8.246, 1.64], [1.273, 9.252, 2.464], [2.807, 2.529, 4.924], [7.021, 8.142, 0.737], [2.538, 3.983, 7.598], [5.975, 3.627, 1.198], [10.008, 10.677, 1.469], [0.775, 9.711, 10.869], [2.051, 10.091, 5.08], [8.911, 10.243, 6.896], [10.578, 4.565, 7.205], [8.401, 1.0, 2.684], [2.491, 10.15, 9.333]], "P": [[6.101, 7.594, 1.781], [8.813, 0.558, 4.105], [2.891, 3.038, 3.533], [6.811, 4.814, 1.516], [0.807, 6.777, 10.102], [10.774, 6.372, 1.89], [1.226, 2.254, 1.345]], "Si": [[5.042, 9.231, 7.481], [9.772, 7.604, 5.937], [0.648, 10.278, 1.415], [5.388, 0.193, 9.863], [10.741, 4.961, 5.649], [2.746, 5.747, 4.726], [1.714, 0.232, 8.393], [9.685, 10.272, 8.358], [7.767, 9.63, 5.906]]}}, "structure_relaxed_by_dft": {"cubic_cell_side_angstrom": 10.95, "positions_angstrom": {"B": [[8.221, 0.65, 10.106], [7.572, 5.833, 8.481], [1.931, 9.2, 10.206], [5.093, 6.461, 8.244], [9.347, 7.573, 8.791], [3.34, 5.005, 7.294], [4.257, 9.077, 0.517], [9.732, 4.406, 8.291], [9.022, 0.615, 1.488], [2.86, 10.192, 6.092], [10.247, 2.369, 5.247]], "Mg": [[1.384, 8.422, 4.229], [2.528, 7.723, 2.019], [1.41, 3.578, 9.326], [0.264, 10.583, 5.733], [4.346, 2.663, 0.761], [8.212, 6.642, 3.647], [1.995, 2.326, 6.664], [9.584, 3.849, 0.292], [8.459, 7.028, 0.13]], "O": [[0.038, 8.526, 5.57], [10.72, 2.41, 0.975], [5.779, 6.108, 1.377], [8.366, 1.163, 0.428], [9.323, 0.583, 9.287], [9.664, 6.133, 5.167], [1.442, 2.831, 2.783], [0.607, 6.735, 3.136], [2.975, 8.725, 0.248], [9.358, 8.938, 9.178], [1.431, 5.465, 9.857], [8.03, 6.999, 9.098], [10.39, 3.647, 4.773], [10.605, 4.995, 1.497], [0.198, 1.662, 5.915], [7.033, 0.222, 9.67], [7.583, 10.712, 4.709], [3.896, 2.427, 2.633], [4.752, 1.551, 10.257], [10.037, 10.658, 4.17], [10.219, 6.819, 9.89], [0.871, 7.04, 0.777], [3.0, 4.603, 3.525], [9.795, 7.267, 7.507], [2.2, 2.922, 0.357], [0.296, 10.438, 7.849], [2.586, 0.331, 6.968], [8.954, 1.831, 4.935], [9.431, 7.157, 1.906], [2.931, 7.158, 3.963], [1.253, 5.539, 5.373], [7.909, 5.071, 0.416], [8.413, 4.823, 8.148], [6.596, 7.681, 3.2], [4.986, 10.515, 8.416], [8.371, 8.205, 5.345], [5.072, 9.982, 0.025], [6.249, 5.713, 8.203], [3.929, 5.763, 8.292], [3.815, 9.274, 6.428], [1.459, 1.751, 8.665], [7.468, 4.985, 2.869], [10.222, 3.839, 9.401], [3.687, 5.426, 5.991], [6.382, 9.312, 6.59], [1.536, 0.745, 1.473], [1.522, 7.935, 9.474], [5.091, 7.833, 8.297], [4.673, 8.266, 1.645], [1.297, 9.26, 2.45], [2.764, 2.533, 4.908], [7.031, 8.166, 0.746], [2.521, 3.982, 7.595], [5.973, 3.667, 1.201], [10.021, 10.665, 1.479], [0.779, 9.708, 10.858], [2.053, 10.071, 5.051], [8.906, 10.236, 6.914], [10.57, 4.544, 7.186], [8.394, 0.958, 2.7], [2.493, 10.138, 9.315]], "P": [[6.114, 7.619, 1.79], [8.806, 0.534, 4.121], [2.87, 3.035, 3.519], [6.817, 4.843, 1.514], [0.813, 6.766, 10.133], [10.779, 6.409, 1.916], [1.218, 2.262, 1.315]], "Si": [[5.033, 9.225, 7.485], [9.788, 7.597, 5.954], [0.656, 10.28, 1.403], [5.401, 0.192, 9.849], [10.745, 4.949, 5.633], [2.746, 5.743, 4.71], [1.719, 0.226, 8.382], [9.7, 10.273, 8.363], [7.764, 9.617, 5.926]]}}, "run_times": ["melt and quench on the learned potential PET-MAD-S 1.6 (with VASP's single points, to correct its pressure), 6 runs (96 to 100 atoms): 7,151 to 9,500 s each on 4 vCPUs (AMD EPYC).", "r²SCAN+rVV10 relaxation in VASP, 6 runs (96 to 100 atoms): 223 to 1,225 s each on 16 vCPUs (AMD EPYC).", "r²SCAN response to a field in VASP, 4 runs (96 to 100 atoms): 1,282 to 2,221 s each on 16 vCPUs (AMD EPYC).", "r²SCAN response to a field in VASP (again, by damped steps, as the Born charges had missed their sum rule), 2 runs (100 atoms): 1,286 to 2,002 s each on 16 vCPUs (AMD EPYC).", "r²SCAN+rVV10 force constants in VASP, 4 runs (96 to 100 atoms): 493 to 678 s each on 16 vCPUs (AMD EPYC).", "r²SCAN+rVV10 elastic constants in VASP, 6 runs (96 to 100 atoms): 718 to 1,944 s each on 16 vCPUs (AMD EPYC).", "HSE06 levels in VASP, 4 runs (96 to 100 atoms): 91 to 187 s each on 16 vCPUs (AMD EPYC, Intel Xeon).", "r²SCAN optical spectrum in VASP, 4 runs (96 to 100 atoms): 372 to 898 s each on 16 vCPUs (AMD EPYC, Intel Xeon)."]}